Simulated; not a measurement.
{"formula": "V2P3O10", "space_group": "P2_1/m", "property": "magnetic ordering temperature, exchange couplings and magnons", "method": {"name": "r²SCAN+U (U = 1 eV on V) fit to collinear orders' energies, with a classical Monte Carlo", "program": "The DFT code and UppASD 6.0.2", "known_error": "On oxides and fluorides with a U it was mostly too low, and came within a quarter of the measured ordering temperature for 7 of 9 in our first test but only 1 of 11 in a second, where it gave 0.1 to 2 times the measured one, and it was far too high for a ferromagnetic iodide."}, "notes": ["Those differ slightly, which adds to the error of any difference between the runs, and can by itself fail a check.", "These values belong to the calculated collinear order, which may well not be the real one, and another order would have others.", "The couplings are from the energies of collinear orders, with the relaxed crystal held. 16 runs were made, in cells of up to 60 atoms. The k-meshes have 36 to 54 points.", "The model leaves out anisotropy, which can hold a collinear order against a small gain.", "The Curie–Weiss temperature is much rougher than an ordering temperature, and can have the wrong sign where couplings compete.", "A coupling's neighbours are the number of such pairs that an atom of its first site has, on average.", "With the same couplings, quantum spins S would have mean-field and Curie–Weiss temperatures (S + 1)/S times as large as these classical ones.", "With a U the couplings and magnons may still be too strong. Classical spins order too low, which can hide that in the temperature.", "The remaining notes are on the crystal's structure and ground state.", "In our tests on oxides, the gap in r²SCAN with a U missed measured ones by 0.5 eV on average, and was about as often too wide as too narrow.", "r²SCAN+U can choose the wrong magnetic order, or give one to a crystal that really has none."], "caution": "Some of these results are doubtful; see the notes after them.", "structure": {"cell": {"a": 4.748, "b": 8.324, "c": 8.94, "beta": 98.43}, "sites": [["V", "4f", 0.0391, 0.0777, 0.3356], ["P", "2e", 0.3293, 0.25, 0.8136], ["P", "2e", 0.4628, 0.25, 0.1483], ["P", "2e", 0.606, 0.25, 0.5447], ["O", "2e", 0.299, 0.25, 0.4614], ["O", "2e", 0.5099, 0.25, 0.9748], ["O", "2e", 0.5917, 0.25, 0.7188], ["O", "2e", 0.7781, 0.25, 0.2277], ["O", "4f", 0.1664, 0.0981, 0.7841], ["O", "4f", 0.2334, 0.5976, 0.4876], ["O", "4f", 0.3142, 0.0972, 0.1811]], "relaxed_in": "r²SCAN+U (U = 1 eV on V)", "starting_structure": "a calculated one from the Materials Project"}, "values": {"neel_temperature_K": null, "mean_field_temperature_K": null, "curie_weiss_temperature_K": 451, "model_keeps_the_order": false, "magnon_bandwidth_meV": null, "mean_spins_with_what_they_induce_μB": {"V": 2.5}, "chief_couplings": [{"pair": "V–V", "distance_Å": 2.87, "neighbours": 1, "spins": "parallel", "J_meV": 120.3}, {"pair": "V–V", "distance_Å": 4.75, "neighbours": 2, "spins": "parallel", "J_meV": -0.7}, {"pair": "V–V", "distance_Å": 5.07, "neighbours": 1, "spins": "opposed", "J_meV": 1.2}, {"pair": "V–V", "distance_Å": 5.14, "neighbours": 2, "spins": "opposed", "J_meV": -2.5}, {"pair": "V–V", "distance_Å": 5.55, "neighbours": 2, "spins": "parallel", "J_meV": 0.8}]}, "ground_state": {"method": "r²SCAN+U", "program": "dft", "energy_above_hull_meV_per_atom": 17, "magnetic_order": "antiferromagnetic"}, "notes_on_the_results": {"notes": ["They are fitted to E = −Σ J e·e over pairs of unit vectors, so a positive J favours parallel spins. There are 8 couplings, out to 6.1 Å, which take in those of longer bonds. Of the couplings, 3 are too small to tell from none, and taken as none. The fit misses the energies by 0.51 meV per spin, where those energies span 130 meV per spin.", "All of one atom's couplings add up to: V +124 meV. In such a sum each counts as positive where it favours this order. In the model, parallel spins lie 3.8 meV per spin above this order, with the structure held.", "Cooled in UppASD, the model ends in a spiral or canted state, 1.1 meV per spin below this order. That gain is 1.7% of the cooled state's energy. In that state the V–V pairs at 4.75 Å that are parallel in this order have a mean cosine of −1.00, and the V–V pairs at 5.55 Å that are parallel in this order have a mean cosine of −1.00.", "In a classical Monte Carlo (UppASD) the cooled state orders at 19 K, against 489 K in mean field. Since that state isn't the collinear order that was calculated, neither of its temperatures is given as a value. In one direction its order has next to no stiffness, since its layers or chains are hardly coupled or since couplings cancel, and a lone layer or chain of such spins never quite orders. So the Monte Carlo's figure is only an estimate: the temperature at which the order spreads across the finite sample that was simulated, or across one of its layers. Whether and where the real crystal orders would depend on its anisotropy and on quantum fluctuations, which are left out."]}, "run_times": {"this_property": ["r²SCAN+U single point, 12 runs (spin-polarised): from 12 s to 50 s (both of those: 30 atoms, 54 k-points) on 16 vCPUs (AMD EPYC), summing to 6.5 min.", "r²SCAN+U single point, 4 runs (spin-polarised): from 77 s (30 atoms, 54 k-points) to 2.4 min (60 atoms, 36 k-points) on 16 vCPUs (AMD EPYC), summing to 6.9 min.", "UppASD, classical Heisenberg Monte Carlo temperature scan with the model's ground state (4 spins and 16 couplings per cell, supercells of some thousands of spins): 83 s on 16 vCPUs (AMD EPYC).", "Together these used 3.9 vCPU-hours."]}}